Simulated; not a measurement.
{"formula": "NiRhSe4", "space_group": "P2/m", "property": "plasma frequency and Fermi velocity", "method": {"name": "r²SCAN+rVV10", "program": "The DFT code and BoltzTraP2 26.3.1", "known_error": "In our tests on 28 metals, its plasma frequencies missed the measured ones by 13% in the median and were mostly too high, most of all in the magnets Fe and FeSn, at 1.7 and 2.6 times the measured."}, "notes": ["BoltzTraP2 interpolated the bands from 1330 irreducible k-points. The sums over the Fermi surface are at 300 K, without spin–orbit coupling. The plasma frequency is Drude's, unscreened. All electrons are taken to have one mean free path λ, which isn't calculated. Correlations that make electrons heavier are left out."], "structure": {"cell": {"a": 4.977, "b": 3.622, "c": 6.228, "beta": 90.57}, "sites": [["Ni", "1a", 0, 0, 0], ["Rh", "1f", 0, 0.5, 0.5], ["Se", "2m", 0.2617, 0, 0.332], ["Se", "2n", 0.2406, 0.5, 0.846]], "relaxed_in": "r²SCAN+rVV10", "starting_structure": "a calculated one from the Alexandria database"}, "values": {"plasma_frequency_eV": 3.62, "rms_fermi_velocity_1e5_m_per_s": 5.44, "resistivity_times_mean_free_path_1e-16_ohm_m2": 22.0, "lowest_plasma_frequency_eV": 2.72, "highest_plasma_frequency_eV": 4.08, "resistivity_times_mean_free_path_along_best_axis_1e-16_ohm_m2": 18.3, "resistivity_times_mean_free_path_along_worst_axis_1e-16_ohm_m2": 33.6}, "ground_state": {"method": "r²SCAN+rVV10", "program": "dft", "energy_above_hull_meV_per_atom": 26, "magnetic_order": "none"}, "notes_on_the_results": {"notes": ["The plasma frequency is 4.08 eV at 16° from [101], 3.90 along b and 2.72 at 22° from a, with a root mean square of 3.62. On their own k-mesh, these sums have 0.32 states per eV and atom at the Fermi level.", "The resistivity times λ is 18.3 × 10⁻¹⁶ Ω m² at 19° from the normal to the ab plane, 19.2 along b and 33.6 at 19° from a, with a harmonic mean of 22.0."]}, "run_times": {"this_property": ["r²SCAN+rVV10 single point with band energies, 5 runs (6 atoms, 400 k-points): from 8 s (bands at 320 k-points) to 16 s (bands at 1,330 k-points) on 16 vCPUs (AMD EPYC), summing to 53 s.", "BoltzTraP2, band interpolation and Boltzmann transport, 3 runs (6 atoms, 4 bands): from 4 s (180 irreducible k-points) to 9 s (1,330 irreducible k-points) on 4 vCPUs (AMD EPYC), summing to 18 s.", "Together these used 15 vCPU-minutes."]}}